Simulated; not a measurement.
{"formula": "Zr3NiC", "space_group": "Cmcm", "property": "electric field gradients and quadrupole couplings", "method": {"name": "r²SCAN", "program": "our DFT code", "known_error": "In our tests on 74 crystals, 83 quadrupole couplings of various elements lay typically 10% from the measured ones, and within 25% four times in five, though small ones can be far off."}, "notes": ["The gradients are for atoms at rest. Vzz is the tensor's principal value of largest size. A coupling is the size of eQVzz/h, for the isotope's tabulated quadrupole moment Q (Stone, IAEA, INDC(NDS)-0833, 2021). A site's number counts its element's sites in the structure's order.", "The gradient at Ni is less sure than the known error says. In our repeats of gradients over 0.3 × 10²¹ V/m² that passed our other checks, our DFT code's and VASP's sizes differed by over a quarter at 17 of 48 sites of Ni and 12 of 44 of Ir, against 4% of all others."], "caution": "Some of these results are doubtful; see the notes after them.", "structure": {"cell": {"a": 3.326, "b": 11.308, "c": 8.907}, "sites": [["Zr", "4c", 0, 0.0681, 0.25], ["Zr", "8f", 0, 0.3693, 0.0651], ["Ni", "4c", 0, 0.7502, 0.25], ["C", "4a", 0, 0, 0]], "relaxed_in": "r²SCAN", "starting_structure": "a calculated one, made by putting other elements into a structure from the Materials Project or the Crystallography Open Database and relaxing it with the learned potential PET-OMat"}, "values": {"sites": {"Zr1": {"Vzz_1e21_V_per_m2": -11.9, "asymmetry": 0.3, "isotope": "91Zr", "quadrupole_coupling_size_MHz": 50.7, "highest_NQR_line_MHz": 15.0}, "Zr2": {"Vzz_1e21_V_per_m2": 8.87, "asymmetry": 0.34, "isotope": "91Zr", "quadrupole_coupling_size_MHz": 37.7, "highest_NQR_line_MHz": 11.1}, "Ni": {"Vzz_1e21_V_per_m2": 4.72, "asymmetry": 0.81, "Vzz_axis": "along a", "isotope": "61Ni", "quadrupole_coupling_size_MHz": 18.5, "highest_NQR_line_MHz": 10.2}, "C": {"Vzz_1e21_V_per_m2": 0.56, "asymmetry": 0.01}}}, "ground_state": {"method": "r²SCAN", "program": "our DFT code", "energy_above_hull_meV_per_atom": 24, "magnetic_order": "none"}, "notes_on_the_results": {"notes": ["By Löwdin's projections, Ni's d orbitals hold 8.79 electrons, and dxy + dx²−y² − (dxz + dyz)/2 − dz² is −0.01, with z along the axis of Vzz. These counts move charge from anions to cations, so they compare only between sites with like neighbours, and to about 0.03 electron. A positive imbalance makes Vzz more positive, but uneven p orbitals, which aren't counted, often outweigh it.", "At Zr1, Zr2 and C, a coarser mesh of k-points may change the gradient by up to a quarter, or by 0.04 × 10²¹ V/m² where it is small.", "Where the asymmetry is near 1, Vzz's sign and axis say little."]}, "run_times": {"this_property": ["Our DFT code, r²SCAN single point with electric field gradients, 2 runs (10 atoms): 14 s (1,176 k-points) and 24 s (2,430 k-points) on 16 vCPUs (AMD EPYC).", "Our DFT code, r²SCAN single point (10 atoms, 576 k-points): 36 s on 4 vCPUs (AMD EPYC).", "Together these used 13 vCPU-minutes."]}}